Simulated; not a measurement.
{"material": "LaCu₂ on AlN(000-1)", "family": "contacts to nitride semiconductors", "design": {"semiconductor": "AlN", "face": "(000-1)", "contact": "LaCu2"}, "name": "LaCu₂ on AlN(000-1)", "semiconductor": "AlN", "semiconductor_face": "(000-1)", "contact": "LaCu2", "contact_structure": "relaxed from COD 1524225", "contact_space_group": "P6/mmm", "spin": "none, so any magnetic order is left out", "terminating_element": null, "segregated_element": null, "method": "Periodic cells of alternating semiconductor and contact, each with two interfaces and its own orientation of the contact, which takes the strain. The learned potential PET-MAD chose each cell's endings and arrangement. Our DFT code then relaxed all but the semiconductor's middle in r²SCAN (PAW, 480 eV). A barrier joins r²SCAN's Fermi level to the bulk's HSE06 band edges through the electrostatic potential in that middle, with spin–orbit coupling in the valence edge. It is the named face's, and the interface energy is the mean of that face's and the opposite one's. The interface energy is against the bulk semiconductor and the strained contact, whose strain energy is the learned potential's, at the chemical potentials given, which are in the middle of any range that is left free, and against the pure element for any added atoms. That with no reservoir has each cell at the potentials that favour it least, of those that the two crystals allow. A relaxation has settled once its forces are under 0.12 eV/Å and the next step promises under 0.03 eV, or once they are under 0.35 eV/Å and two steps have gained under 0.03 eV.", "check_against_measurements": {"summary": "This method failed its comparison with measurements on such contacts. Against published electron barriers of 13 contacts on GaN and AlN, it was 1.16 eV off (root mean square), though studies of n-type and p-type layers differ by more than that among themselves. Within one study, the difference between two contacts was 1.00 eV off, which is worse than the 0.42 eV of predicting none. AlGaN₂, BN, most compounds and interface energies are unchecked. That comparison came before the search was made to favour stoichiometric faces, and a rerun of most of its cases was still worse than predicting none. The calculated gaps of GaN and AlN are 3.15 and 5.61 eV, against a measured 3.43 (Liu et al., MRS Proceedings) and 6.02 (Physical Review B 82, 075208, 2010). So these values are this method's, and aren't known to be a real contact's.", "properties": {}}, "notes": ["on this polar face the barrier is rough, as the potential's slope in the semiconductor's middle is followed in a straight line to the face", "every interface is clean and at 0 K; the search lets the outer 3 to 4 Å of each crystal mix, which for a reactive metal can take up most or all of the contact, as that may be only 11 Å thick", "the search is short and can miss the lowest arrangement, and the barriers have no image lowering or band bending", "the k-mesh is shifted to leave out the zone's centre, so states at a band's very edge aren't sampled; a negative barrier means that the Fermi level lies in the band, and its size is rough", "VASP supplied the band edges' small steps from the k-mesh to the true extrema, and the spin–orbit shift", "in choosing the cells, any more or less N than a stoichiometric face has was priced at whichever end of the semiconductor's range of chemical potentials favours it least", "the search could add or remove outer atoms, so the element that meets the contact needn't be the one that usually ends this face"], "electron_barrier_eV": 2.64, "hole_barrier_eV": 2.97, "hse06_band_gap_eV": 5.61, "interface_energy_J_per_m2": 1.37, "interface_energy_with_no_reservoir_J_per_m2": 1.56, "values_are": "means over the cells", "cells_without_a_result": 0, "barrier_standard_error_eV": 0.16, "barrier_standard_error_is": "from the 0.27 eV by which such a contact's cells usually scatter", "chemical_potentials_against_the_elements_eV": {"Al": -1.63, "N": -1.63, "La": -0.3, "Cu": -0.15}, "cells": [{"contact_face": "(0001)", "contact_strains_percent": [-4.5, -4.5], "area_angstrom2": 58.5, "formula": "Al63Cu26La16N63", "electron_barrier_eV": 2.69, "hole_barrier_eV": 2.91, "interface_energy_J_per_m2": 1.28, "rough_electron_barrier_at_the_opposite_face_eV": 2.64, "k_mesh": [4, 4, 1], "largest_force_eV_per_angstrom": 0.117, "relaxation_settled": true, "thickest_mixed_layer_angstrom": 0.0, "contact_atoms": 42, "contact_atoms_over_3.6_angstrom_from_the_semiconductors": 32, "structure_from_the_learned_potential": {"lattice_angstrom": [[6.212, 5.38, 0.0], [-7.765, 2.69, 0.0], [0.42, 1.291, 37.797]], "species": ["Cu", "Cu", "Cu", "Cu", "Cu", "Cu", "Cu", "Cu", "La", "La", "La", "La", "Cu", "Cu", "Al", "Al", "Al", "Al", "Al", "Al", "Al", "N", "N", "N", "N", "N", "N", "N", "Al", "Al", "Al", "Al", "Al", "Al", "Al", "N", "N", "N", "N", "N", "N", "N", "Al", "Al", "Al", "Al", "Al", "Al", "Al", "N", "N", "N", "N", "N", "N", "N", "Al", "Al", "Al", "Al", "Al", "Al", "Al", "N", "N", "N", "N", "N", "N", "N", "Al", "Al", "Al", "Al", "Al", "Al", "Al", "N", "N", "N", "N", "N", "N", "N", "Al", "Al", "Al", "Al", "Al", "Al", "Al", "N", "N", "N", "N", "N", "N", "N", "Al", "Al", "Al", "Al", "Al", "Al", "Al", "N", "N", "N", "N", "N", "N", "N", "Al", "Al", "Al", "Al", "Al", "Al", "Al", "N", "N", "N", "N", "N", "N", "N", "Al", "Al", "Al", "Al", "Al", "Al", "Al", "N", "N", "N", "N", "N", "N", "N", "La", "La", "La", "La", "Cu", "Cu", "Cu", "Cu", "Cu", "Cu", "Cu", "Cu", "La", "La", "La", "La", "Cu", "Cu", "Cu", "Cu", "Cu", "Cu", "Cu", "Cu", "La", "La", "La", "La"], "cartesian_positions_angstrom": [[-0.37, 0.551, -15.462], [-2.759, 6.343, -15.508], [-1.173, 4.544, -15.477], [-1.956, 2.329, -15.279], [1.198, 5.025, -15.248], [2.742, 3.211, -15.11], [-4.304, 1.816, -14.843], [-5.917, 3.677, -14.787], [-0.881, 6.521, -13.322], [4.152, 5.608, -13.16], [0.428, 3.3, -13.1], [-3.472, 3.924, -13.095], [1.621, 6.395, -12.209], [-6.238, 3.542, -12.187], [-1.579, 2.678, -10.411], [-3.08, 5.482, -10.299], [0.069, 5.382, -10.289], [0.028, 0.037, -10.284], [-4.724, 2.652, -10.22], [1.63, 2.594, -10.19], [3.005, 5.39, -10.153], [-3.135, 3.619, -9.8], [0.029, 3.548, -9.783], [-1.583, 0.879, -9.744], [-1.502, 6.294, -9.708], [3.107, 3.6, -9.628], [-6.214, 3.555, -9.521], [1.526, 6.292, -9.512], [-3.109, 3.593, -7.806], [-0.0, 3.583, -7.796], [-1.553, 0.895, -7.777], [-1.542, 6.28, -7.766], [3.111, 3.586, -7.711], [-6.213, 3.58, -7.659], [1.545, 6.281, -7.65], [-1.556, 2.693, -7.236], [-3.093, 5.371, -7.203], [-0.017, 5.36, -7.173], [1.542, 2.705, -7.17], [6.193, 5.372, -7.168], [3.122, 5.38, -7.165], [-4.635, 2.706, -7.143], [-4.646, 2.698, -5.242], [-3.099, 5.373, -5.274], [-1.552, 2.691, -5.29], [-0.01, 5.37, -5.259], [-0.01, -0.004, -5.256], [1.547, 2.698, -5.256], [3.115, 5.38, -5.254], [-6.215, 3.587, -4.695], [3.111, 3.582, -4.695], [-3.093, 3.588, -4.688], [-1.557, 6.274, -4.688], [-1.554, 0.906, -4.689], [-0.008, 3.582, -4.689], [1.55, 6.272, -4.697], [-6.212, 3.586, -2.781], [3.106, 3.586, -2.781], [-3.106, 3.586, -2.781], [-1.553, 6.276, -2.781], [-1.553, 0.897, -2.781], [0.0, 3.586, -2.781], [1.553, 6.276, -2.781], [-4.659, 2.69, -2.193], [-3.106, 5.38, -2.193], [-1.553, 2.69, -2.193], [0.0, 5.38, -2.193], [0.0, 0.0, -2.193], [1.553, 2.69, -2.193], [3.106, 5.38, -2.193], [-4.659, 2.69, -0.294], [-3.106, 5.38, -0.294], [-1.553, 2.69, -0.294], [0.0, 5.38, -0.294], [0.0, 0.0, -0.294], [1.553, 2.69, -0.294], [3.106, 5.38, -0.294], [-6.212, 3.586, 0.294], [3.106, 3.586, 0.294], [-3.106, 3.586, 0.294], [-1.553, 6.276, 0.294], [-1.553, 0.897, 0.294], [0.0, 3.586, 0.294], [1.553, 6.276, 0.294], [-6.212, 3.586, 2.193], [3.106, 3.586, 2.193], [-3.106, 3.586, 2.193], [-1.553, 6.276, 2.193], [-1.553, 0.897, 2.193], [0.0, 3.586, 2.193], [1.553, 6.276, 2.193], [-4.659, 2.69, 2.781], [-3.106, 5.38, 2.781], [-1.553, 2.69, 2.781], [0.0, 5.38, 2.781], [0.0, 0.0, 2.781], [1.553, 2.69, 2.781], [3.106, 5.38, 2.781], [-4.66, 2.688, 4.672], [-3.105, 5.38, 4.67], [-1.549, 2.69, 4.678], [0.004, 5.378, 4.672], [-0.0, 0.002, 4.678], [1.553, 2.687, 4.678], [3.107, 5.383, 4.672], [-6.209, 3.581, 5.287], [3.107, 3.59, 5.27], [-3.109, 3.585, 5.27], [-1.55, 6.273, 5.27], [-1.558, 0.896, 5.287], [0.003, 3.591, 5.286], [1.554, 6.276, 5.286], [-3.105, 3.578, 7.147], [3.098, 3.59, 7.148], [-1.546, 6.281, 7.149], [0.009, 3.597, 7.179], [1.554, 6.276, 7.174], [-6.207, 3.574, 7.18], [-1.565, 0.899, 7.18], [-3.106, 5.379, 7.739], [-1.552, 2.704, 7.762], [6.2, 5.373, 7.764], [1.565, 2.682, 7.763], [-4.639, 2.681, 7.803], [3.09, 5.367, 7.803], [-0.001, 5.4, 7.803], [-3.106, 5.378, 9.586], [-1.52, 2.741, 9.637], [1.583, 2.637, 9.639], [6.155, 5.38, 9.641], [-4.604, 2.687, 9.692], [-0.024, 5.428, 9.692], [3.08, 5.336, 9.693], [-1.586, 0.929, 10.243], [-6.221, 3.541, 10.244], [0.045, 3.6, 10.245], [-1.59, 6.297, 10.368], [-3.068, 3.607, 10.37], [3.107, 3.544, 10.371], [1.554, 6.275, 10.473], [1.026, 4.091, 12.347], [-2.469, 1.531, 12.359], [-6.27, 2.481, 12.363], [-3.091, 5.391, 12.406], [0.016, 1.805, 14.281], [2.335, 2.238, 14.381], [-1.522, 3.596, 14.371], [5.438, 4.957, 14.36], [3.138, 4.494, 14.456], [-0.767, 5.819, 14.435], [-3.878, 3.164, 14.464], [1.57, 6.287, 14.49], [-3.075, 5.402, 16.492], [0.765, 4.028, 16.456], [-6.245, 2.7, 16.447], [-2.283, 1.354, 16.459], [-1.541, 3.607, 18.538], [2.337, 2.259, 18.433], [1.558, 6.285, 18.419], [5.443, 4.937, 18.596], [-0.771, 5.838, 18.579], [3.123, 4.498, 18.483], [-3.867, 3.15, 18.415], [0.004, 1.806, 18.521], [-3.215, 5.309, 20.62], [0.869, 4.059, 20.55], [-6.126, 2.737, 20.485], [-2.372, 1.393, 20.543]]}, "structure_relaxed_in_r2scan": {"lattice_angstrom": [[6.212, 5.38, 0.0], [-7.765, 2.69, 0.0], [0.449, 1.279, 37.996]], "species": ["Cu", "Cu", "Cu", "Cu", "Cu", "Cu", "Cu", "Cu", "La", "La", "La", "La", "Cu", "Cu", "Al", "Al", "Al", "Al", "Al", "Al", "Al", "N", "N", "N", "N", "N", "N", "N", "Al", "Al", "Al", "Al", "Al", "Al", "Al", "N", "N", "N", "N", "N", "N", "N", "Al", "Al", "Al", "Al", "Al", "Al", "Al", "N", "N", "N", "N", "N", "N", "N", "Al", "Al", "Al", "Al", "Al", "Al", "Al", "N", "N", "N", "N", "N", "N", "N", "Al", "Al", "Al", "Al", "Al", "Al", "Al", "N", "N", "N", "N", "N", "N", "N", "Al", "Al", "Al", "Al", "Al", "Al", "Al", "N", "N", "N", "N", "N", "N", "N", "Al", "Al", "Al", "Al", "Al", "Al", "Al", "N", "N", "N", "N", "N", "N", "N", "Al", "Al", "Al", "Al", "Al", "Al", "Al", "N", "N", "N", "N", "N", "N", "N", "Al", "Al", "Al", "Al", "Al", "Al", "Al", "N", "N", "N", "N", "N", "N", "N", "La", "La", "La", "La", "Cu", "Cu", "Cu", "Cu", "Cu", "Cu", "Cu", "Cu", "La", "La", "La", "La", "Cu", "Cu", "Cu", "Cu", "Cu", "Cu", "Cu", "Cu", "La", "La", "La", "La"], "cartesian_positions_angstrom": [[-0.377, 0.55, -15.558], [-2.786, 6.34, -15.624], [-1.181, 4.536, -15.59], [-1.978, 2.328, -15.417], [1.186, 5.027, -15.302], [2.713, 3.205, -15.249], [-4.308, 1.814, -14.965], [-5.924, 3.662, -14.904], [-0.884, 6.514, -13.45], [4.102, 5.639, -13.24], [0.407, 3.246, -13.204], [-3.51, 3.906, -13.199], [1.57, 6.404, -12.267], [-6.244, 3.504, -12.238], [-1.583, 2.687, -10.446], [-3.061, 5.467, -10.325], [0.05, 5.402, -10.324], [0.034, 0.024, -10.296], [-4.714, 2.647, -10.246], [1.626, 2.592, -10.243], [2.996, 5.408, -10.167], [-3.131, 3.619, -9.773], [0.029, 3.555, -9.787], [-1.582, 0.885, -9.742], [-1.511, 6.293, -9.672], [3.114, 3.6, -9.663], [-6.213, 3.558, -9.533], [1.52, 6.289, -9.509], [-3.111, 3.592, -7.821], [0.001, 3.584, -7.827], [-1.552, 0.896, -7.798], [-1.543, 6.278, -7.771], [3.112, 3.585, -7.751], [-6.211, 3.581, -7.682], [1.541, 6.281, -7.664], [-1.555, 2.693, -7.227], [-3.099, 5.372, -7.192], [-0.017, 5.358, -7.159], [1.544, 2.707, -7.174], [6.196, 5.375, -7.161], [3.122, 5.378, -7.167], [-4.638, 2.705, -7.136], [-4.647, 2.699, -5.251], [-3.105, 5.374, -5.284], [-1.551, 2.69, -5.3], [-0.01, 5.368, -5.265], [-0.01, -0.001, -5.265], [1.548, 2.7, -5.271], [3.115, 5.378, -5.268], [-6.214, 3.589, -4.683], [3.109, 3.584, -4.682], [-3.092, 3.588, -4.678], [-1.558, 6.275, -4.68], [-1.555, 0.904, -4.68], [-0.007, 3.58, -4.678], [1.551, 6.273, -4.685], [-6.212, 3.586, -2.781], [3.106, 3.586, -2.781], [-3.106, 3.586, -2.781], [-1.553, 6.276, -2.781], [-1.553, 0.897, -2.781], [0.0, 3.586, -2.781], [1.553, 6.276, -2.781], [-4.659, 2.69, -2.193], [-3.106, 5.38, -2.193], [-1.553, 2.69, -2.193], [0.0, 5.38, -2.193], [0.0, 0.0, -2.193], [1.553, 2.69, -2.193], [3.106, 5.38, -2.193], [-4.659, 2.69, -0.294], [-3.106, 5.38, -0.294], [-1.553, 2.69, -0.294], [0.0, 5.38, -0.294], [0.0, 0.0, -0.294], [1.553, 2.69, -0.294], [3.106, 5.38, -0.294], [-6.212, 3.586, 0.294], [3.106, 3.586, 0.294], [-3.106, 3.586, 0.294], [-1.553, 6.276, 0.294], [-1.553, 0.897, 0.294], [0.0, 3.586, 0.294], [1.553, 6.276, 0.294], [-6.212, 3.586, 2.193], [3.106, 3.586, 2.193], [-3.106, 3.586, 2.193], [-1.553, 6.276, 2.193], [-1.553, 0.897, 2.193], [0.0, 3.586, 2.193], [1.553, 6.276, 2.193], [-4.659, 2.69, 2.781], [-3.106, 5.38, 2.781], [-1.553, 2.69, 2.781], [0.0, 5.38, 2.781], [0.0, 0.0, 2.781], [1.553, 2.69, 2.781], [3.106, 5.38, 2.781], [-4.662, 2.688, 4.679], [-3.106, 5.38, 4.68], [-1.55, 2.69, 4.685], [0.003, 5.378, 4.679], [-0.002, 0.002, 4.685], [1.552, 2.687, 4.684], [3.106, 5.383, 4.679], [-6.211, 3.582, 5.275], [3.105, 3.59, 5.258], [-3.108, 3.584, 5.258], [-1.549, 6.275, 5.259], [-1.556, 0.898, 5.276], [0.003, 3.589, 5.274], [1.553, 6.276, 5.272], [-3.105, 3.577, 7.152], [3.097, 3.59, 7.152], [-1.545, 6.282, 7.153], [0.009, 3.595, 7.183], [1.553, 6.276, 7.174], [-6.209, 3.574, 7.184], [-1.565, 0.9, 7.185], [-3.107, 5.38, 7.709], [-1.551, 2.704, 7.744], [6.2, 5.375, 7.746], [1.564, 2.681, 7.744], [-4.644, 2.681, 7.775], [3.09, 5.37, 7.775], [0.0, 5.397, 7.775], [-3.108, 5.381, 9.567], [-1.523, 2.742, 9.645], [1.582, 2.638, 9.644], [6.153, 5.379, 9.648], [-4.606, 2.685, 9.686], [-0.022, 5.425, 9.686], [3.076, 5.339, 9.687], [-1.591, 0.93, 10.225], [-6.221, 3.538, 10.23], [0.048, 3.602, 10.229], [-1.593, 6.29, 10.311], [-3.073, 3.615, 10.313], [3.112, 3.546, 10.316], [1.551, 6.276, 10.417], [1.009, 4.074, 12.378], [-2.433, 1.496, 12.393], [-6.256, 2.488, 12.384], [-3.086, 5.374, 12.412], [0.02, 1.792, 14.304], [2.344, 2.233, 14.411], [-1.513, 3.588, 14.384], [5.442, 4.954, 14.37], [3.13, 4.486, 14.477], [-0.772, 5.812, 14.454], [-3.882, 3.161, 14.489], [1.576, 6.274, 14.543], [-3.066, 5.419, 16.545], [0.775, 4.008, 16.525], [-6.268, 2.687, 16.512], [-2.293, 1.364, 16.51], [-1.54, 3.603, 18.615], [2.332, 2.258, 18.517], [1.566, 6.283, 18.473], [5.441, 4.93, 18.671], [-0.775, 5.833, 18.634], [3.119, 4.5, 18.54], [-3.879, 3.154, 18.468], [0.001, 1.797, 18.604], [-3.218, 5.317, 20.657], [0.865, 4.061, 20.595], [-6.132, 2.696, 20.542], [-2.349, 1.404, 20.585]]}}, {"contact_face": "(10-11)", "contact_strains_percent": [0.2, -3.7], "area_angstrom2": 66.8, "formula": "Al72Cu28La16N72", "electron_barrier_eV": 2.71, "hole_barrier_eV": 2.9, "interface_energy_J_per_m2": 1.53, "rough_electron_barrier_at_the_opposite_face_eV": 2.48, "k_mesh": [4, 4, 1], "largest_force_eV_per_angstrom": 0.109, "relaxation_settled": true, "thickest_mixed_layer_angstrom": 0.0, "contact_atoms": 44, "contact_atoms_over_3.6_angstrom_from_the_semiconductors": 30, "structure_from_the_learned_potential": {"lattice_angstrom": [[6.212, 5.38, 0.0], [-6.212, 5.38, 0.0], [4.27, -1.326, 36.41]], "species": ["La", "La", "La", "Cu", "Cu", "Cu", "La", "La", "La", "Cu", "Cu", "Cu", "Cu", "Cu", "Cu", "Al", "Al", "Al", "Al", "Al", "Al", "Al", "Al", "N", "N", "N", "N", "N", "N", "N", "N", "Al", "Al", "Al", "Al", "Al", "Al", "Al", "Al", "N", "N", "N", "N", "N", "N", "N", "N", "Al", "Al", "Al", "Al", "Al", "Al", "Al", "Al", "N", "N", "N", "N", "N", "N", "N", "N", "Al", "Al", "Al", "Al", "Al", "Al", "Al", "Al", "N", "N", "N", "N", "N", "N", "N", "N", "Al", "Al", "Al", "Al", "Al", "Al", "Al", "Al", "N", "N", "N", "N", "N", "N", "N", "N", "Al", "Al", "Al", "Al", "Al", "Al", "Al", "Al", "N", "N", "N", "N", "N", "N", "N", "N", "Al", "Al", "Al", "Al", "Al", "Al", "Al", "Al", "N", "N", "N", "N", "N", "N", "N", "N", "Al", "Al", "Al", "Al", "Al", "Al", "Al", "Al", "N", "N", "N", "N", "N", "N", "N", "N", "Al", "Al", "Al", "Al", "Al", "Al", "Al", "Al", "N", "N", "N", "N", "N", "N", "N", "N", "La", "La", "Cu", "La", "La", "Cu", "Cu", "Cu", "Cu", "Cu", "Cu", "La", "La", "La", "Cu", "Cu", "Cu", "Cu", "Cu", "Cu", "La", "La", "La", "Cu", "Cu", "Cu", "Cu", "Cu", "Cu"], "cartesian_positions_angstrom": [[2.63, 3.681, -15.476], [0.457, 9.063, -15.455], [-1.557, 3.768, -15.459], [2.604, 6.993, -15.222], [0.488, 1.618, -15.219], [-1.56, 6.822, -15.14], [0.686, 6.15, -13.06], [-3.807, 6.155, -13.059], [4.649, 6.256, -13.064], [-1.56, 8.185, -13.055], [0.506, 3.039, -12.836], [2.585, 8.42, -12.845], [2.699, 3.939, -12.291], [0.394, 9.312, -12.282], [-1.561, 4.238, -12.265], [-1.552, 8.073, -10.344], [3.048, 5.367, -10.304], [-6.154, 5.369, -10.302], [1.586, 8.095, -10.304], [1.525, 2.717, -10.306], [-1.549, 2.74, -10.236], [-0.087, 5.315, -10.09], [-3.014, 5.316, -10.095], [4.659, 6.278, -9.818], [1.496, 6.28, -9.741], [-4.599, 6.281, -9.744], [0.003, 8.956, -9.682], [3.106, 3.575, -9.679], [-1.552, 6.328, -9.57], [0.006, 3.541, -9.559], [-3.106, 3.542, -9.562], [4.659, 6.276, -7.799], [1.541, 6.286, -7.762], [-4.646, 6.286, -7.764], [-0.002, 8.964, -7.761], [3.109, 3.585, -7.76], [-1.552, 6.308, -7.674], [0.005, 3.564, -7.671], [-3.109, 3.565, -7.674], [3.104, 5.392, -7.227], [0.003, 0.012, -7.229], [0.005, 5.379, -7.172], [-3.109, 5.38, -7.172], [1.535, 8.06, -7.167], [1.574, 2.679, -7.166], [-1.553, 2.66, -7.159], [-1.552, 8.099, -7.157], [-3.11, 5.381, -5.251], [-1.552, 8.086, -5.25], [-1.552, 2.674, -5.248], [0.006, 5.382, -5.25], [1.544, 8.065, -5.253], [-0.001, 0.004, -5.281], [1.564, 2.684, -5.253], [3.109, 5.382, -5.28], [-4.663, 6.273, -4.69], [3.104, 3.595, -4.689], [-3.107, 3.582, -4.696], [-1.553, 6.282, -4.695], [0.002, 8.976, -4.689], [4.659, 6.266, -4.692], [0.002, 3.583, -4.696], [1.559, 6.273, -4.69], [-4.659, 6.276, -2.781], [3.106, 3.586, -2.781], [-3.106, 3.586, -2.781], [-1.553, 6.276, -2.781], [0.0, 8.966, -2.781], [4.659, 6.276, -2.781], [0.0, 3.586, -2.781], [1.553, 6.276, -2.781], [-3.106, 5.38, -2.193], [-1.553, 8.069, -2.193], [-1.553, 2.69, -2.193], [0.0, 5.38, -2.193], [1.553, 8.069, -2.193], [0.0, 0.0, -2.193], [1.553, 2.69, -2.193], [3.106, 5.38, -2.193], [-3.106, 5.38, -0.294], [-1.553, 8.069, -0.294], [-1.553, 2.69, -0.294], [0.0, 5.38, -0.294], [1.553, 8.069, -0.294], [0.0, 0.0, -0.294], [1.553, 2.69, -0.294], [3.106, 5.38, -0.294], [-4.659, 6.276, 0.294], [3.106, 3.586, 0.294], [-3.106, 3.586, 0.294], [-1.553, 6.276, 0.294], [0.0, 8.966, 0.294], [4.659, 6.276, 0.294], [0.0, 3.586, 0.294], [1.553, 6.276, 0.294], [-4.659, 6.276, 2.193], [3.106, 3.586, 2.193], [-3.106, 3.586, 2.193], [-1.553, 6.276, 2.193], [0.0, 8.966, 2.193], [4.659, 6.276, 2.193], [0.0, 3.586, 2.193], [1.553, 6.276, 2.193], [-3.106, 5.38, 2.781], [-1.553, 8.069, 2.781], [-1.553, 2.69, 2.781], [0.0, 5.38, 2.781], [1.553, 8.069, 2.781], [0.0, 0.0, 2.781], [1.553, 2.69, 2.781], [3.106, 5.38, 2.781], [-3.108, 5.377, 4.677], [-1.551, 8.071, 4.674], [-1.55, 2.691, 4.678], [0.005, 5.376, 4.675], [1.551, 8.07, 4.674], [0.001, 0.0, 4.679], [1.553, 2.688, 4.679], [3.107, 5.382, 4.676], [-4.659, 6.274, 5.284], [3.106, 3.587, 5.274], [-3.108, 3.58, 5.28], [-1.55, 6.274, 5.264], [0.001, 8.966, 5.286], [4.658, 6.278, 5.279], [0.002, 3.586, 5.291], [1.553, 6.28, 5.281], [-1.544, 6.271, 7.142], [3.101, 3.583, 7.158], [4.654, 6.278, 7.166], [-3.112, 3.573, 7.166], [1.552, 6.287, 7.168], [-4.659, 6.274, 7.177], [-0.001, 8.974, 7.178], [0.013, 3.589, 7.186], [-3.088, 5.365, 7.751], [-1.556, 8.059, 7.76], [3.1, 5.377, 7.767], [0.005, 5.394, 7.779], [-1.554, 2.692, 7.784], [-0.013, 0.009, 7.781], [1.566, 2.684, 7.783], [1.546, 8.072, 7.813], [-3.063, 5.357, 9.61], [-1.571, 8.031, 9.625], [-1.507, 2.722, 9.655], [3.076, 5.347, 9.638], [0.018, 5.416, 9.662], [-0.021, 0.038, 9.669], [1.6, 2.653, 9.682], [1.484, 8.082, 9.709], [0.043, 3.6, 10.253], [-4.63, 6.23, 10.242], [-1.551, 6.261, 10.313], [-0.054, 9.011, 10.322], [4.6, 6.285, 10.341], [3.123, 3.591, 10.339], [-3.124, 3.57, 10.376], [1.584, 6.272, 10.382], [3.243, 7.229, 12.146], [-1.497, 9.343, 12.286], [-1.465, 6.39, 12.314], [0.749, 4.212, 12.444], [-4.191, 5.222, 12.375], [0.538, 7.273, 13.66], [-0.43, 1.14, 13.664], [-3.483, 7.584, 13.806], [-1.557, 4.91, 14.375], [2.773, 4.659, 14.669], [0.556, 9.755, 14.754], [2.823, 7.853, 15.62], [-1.436, 7.706, 15.726], [0.595, 2.586, 15.805], [0.669, 5.616, 15.572], [4.808, 5.547, 15.704], [-3.642, 5.632, 15.638], [-1.439, 1.662, 17.826], [-3.523, 7.065, 17.856], [0.685, 7.081, 17.751], [-5.583, 4.875, 18.056], [-1.434, 4.92, 18.063], [2.712, 4.915, 18.077], [0.613, 2.613, 18.82], [-1.409, 7.972, 18.792], [2.722, 8.082, 18.689], [4.81, 4.647, 20.27], [-3.498, 4.686, 20.235], [0.608, 4.649, 20.276]]}, "structure_relaxed_in_r2scan": {"lattice_angstrom": [[6.212, 5.38, 0.0], [-6.212, 5.38, 0.0], [4.23, -1.411, 36.608]], "species": ["La", "La", "La", "Cu", "Cu", "Cu", "La", "La", "La", "Cu", "Cu", "Cu", "Cu", "Cu", "Cu", "Al", "Al", "Al", "Al", "Al", "Al", "Al", "Al", "N", "N", "N", "N", "N", "N", "N", "N", "Al", "Al", "Al", "Al", "Al", "Al", "Al", "Al", "N", "N", "N", "N", "N", "N", "N", "N", "Al", "Al", "Al", "Al", "Al", "Al", "Al", "Al", "N", "N", "N", "N", "N", "N", "N", "N", "Al", "Al", "Al", "Al", "Al", "Al", "Al", "Al", "N", "N", "N", "N", "N", "N", "N", "N", "Al", "Al", "Al", "Al", "Al", "Al", "Al", "Al", "N", "N", "N", "N", "N", "N", "N", "N", "Al", "Al", "Al", "Al", "Al", "Al", "Al", "Al", "N", "N", "N", "N", "N", "N", "N", "N", "Al", "Al", "Al", "Al", "Al", "Al", "Al", "Al", "N", "N", "N", "N", "N", "N", "N", "N", "Al", "Al", "Al", "Al", "Al", "Al", "Al", "Al", "N", "N", "N", "N", "N", "N", "N", "N", "Al", "Al", "Al", "Al", "Al", "Al", "Al", "Al", "N", "N", "N", "N", "N", "N", "N", "N", "La", "La", "Cu", "La", "La", "Cu", "Cu", "Cu", "Cu", "Cu", "Cu", "La", "La", "La", "Cu", "Cu", "Cu", "Cu", "Cu", "Cu", "La", "La", "La", "Cu", "Cu", "Cu", "Cu", "Cu", "Cu"], "cartesian_positions_angstrom": [[2.611, 3.76, -15.616], [0.457, 9.141, -15.597], [-1.557, 3.858, -15.504], [2.623, 7.063, -15.356], [0.465, 1.67, -15.341], [-1.567, 6.906, -15.215], [0.748, 6.272, -13.176], [-3.891, 6.256, -13.156], [4.649, 6.211, -13.163], [-1.577, 8.267, -13.107], [0.448, 3.127, -12.79], [2.635, 8.504, -12.818], [2.662, 3.972, -12.34], [0.409, 9.332, -12.334], [-1.563, 4.372, -12.272], [-1.549, 8.087, -10.356], [3.05, 5.366, -10.312], [-6.159, 5.364, -10.316], [1.579, 8.099, -10.316], [1.521, 2.719, -10.311], [-1.552, 2.731, -10.286], [-0.08, 5.302, -10.198], [-3.019, 5.304, -10.187], [4.658, 6.273, -9.786], [1.495, 6.277, -9.728], [-4.6, 6.275, -9.732], [0.002, 8.96, -9.659], [3.104, 3.578, -9.665], [-1.55, 6.318, -9.609], [-0.005, 3.544, -9.566], [-3.102, 3.544, -9.57], [4.659, 6.277, -7.818], [1.534, 6.283, -7.788], [-4.641, 6.283, -7.789], [-0.002, 8.965, -7.768], [3.108, 3.584, -7.77], [-1.552, 6.301, -7.722], [0.0, 3.57, -7.7], [-3.107, 3.568, -7.702], [3.102, 5.392, -7.211], [0.004, 0.014, -7.21], [-0.0, 5.381, -7.16], [-3.105, 5.381, -7.163], [1.538, 8.06, -7.159], [1.568, 2.68, -7.16], [-1.553, 2.663, -7.15], [-1.554, 8.089, -7.15], [-3.108, 5.382, -5.263], [-1.553, 8.079, -5.26], [-1.553, 2.676, -5.259], [0.003, 5.382, -5.261], [1.547, 8.065, -5.265], [0.0, 0.005, -5.29], [1.56, 2.686, -5.265], [3.106, 5.384, -5.29], [-4.662, 6.274, -4.68], [3.104, 3.595, -4.682], [-3.106, 3.585, -4.682], [-1.553, 6.28, -4.679], [0.002, 8.974, -4.682], [4.659, 6.266, -4.682], [0.0, 3.584, -4.683], [1.556, 6.275, -4.679], [-4.659, 6.276, -2.781], [3.106, 3.586, -2.781], [-3.106, 3.586, -2.781], [-1.553, 6.276, -2.781], [0.0, 8.966, -2.781], [4.659, 6.276, -2.781], [0.0, 3.586, -2.781], [1.553, 6.276, -2.781], [-3.106, 5.38, -2.193], [-1.553, 8.069, -2.193], [-1.553, 2.69, -2.193], [0.0, 5.38, -2.193], [1.553, 8.069, -2.193], [0.0, 0.0, -2.193], [1.553, 2.69, -2.193], [3.106, 5.38, -2.193], [-3.106, 5.38, -0.294], [-1.553, 8.069, -0.294], [-1.553, 2.69, -0.294], [0.0, 5.38, -0.294], [1.553, 8.069, -0.294], [0.0, 0.0, -0.294], [1.553, 2.69, -0.294], [3.106, 5.38, -0.294], [-4.659, 6.276, 0.294], [3.106, 3.586, 0.294], [-3.106, 3.586, 0.294], [-1.553, 6.276, 0.294], [0.0, 8.966, 0.294], [4.659, 6.276, 0.294], [0.0, 3.586, 0.294], [1.553, 6.276, 0.294], [-4.659, 6.276, 2.193], [3.106, 3.586, 2.193], [-3.106, 3.586, 2.193], [-1.553, 6.276, 2.193], [0.0, 8.966, 2.193], [4.659, 6.276, 2.193], [0.0, 3.586, 2.193], [1.553, 6.276, 2.193], [-3.106, 5.38, 2.781], [-1.553, 8.069, 2.781], [-1.553, 2.69, 2.781], [0.0, 5.38, 2.781], [1.553, 8.069, 2.781], [0.0, 0.0, 2.781], [1.553, 2.69, 2.781], [3.106, 5.38, 2.781], [-3.108, 5.377, 4.683], [-1.55, 8.071, 4.681], [-1.551, 2.692, 4.684], [0.004, 5.378, 4.68], [1.551, 8.07, 4.679], [0.001, 0.002, 4.685], [1.552, 2.688, 4.685], [3.105, 5.381, 4.683], [-4.658, 6.274, 5.275], [3.106, 3.586, 5.263], [-3.108, 3.58, 5.271], [-1.55, 6.274, 5.256], [0.002, 8.969, 5.274], [4.658, 6.279, 5.268], [0.001, 3.588, 5.279], [1.552, 6.281, 5.271], [-1.542, 6.27, 7.145], [3.101, 3.583, 7.162], [4.655, 6.28, 7.168], [-3.112, 3.573, 7.169], [1.552, 6.289, 7.172], [-4.661, 6.277, 7.183], [-0.001, 8.975, 7.178], [0.015, 3.59, 7.189], [-3.09, 5.368, 7.726], [-1.554, 8.059, 7.731], [3.101, 5.379, 7.738], [0.006, 5.392, 7.76], [-1.552, 2.695, 7.759], [-0.013, 0.009, 7.759], [1.565, 2.686, 7.766], [1.544, 8.076, 7.788], [-3.062, 5.356, 9.599], [-1.564, 8.036, 9.612], [-1.512, 2.73, 9.647], [3.076, 5.352, 9.626], [0.026, 5.417, 9.665], [-0.028, 0.034, 9.666], [1.601, 2.655, 9.692], [1.488, 8.08, 9.71], [0.043, 3.602, 10.233], [-4.63, 6.224, 10.21], [-1.55, 6.265, 10.275], [-0.058, 9.01, 10.289], [4.602, 6.293, 10.294], [3.135, 3.59, 10.277], [-3.123, 3.574, 10.333], [1.585, 6.276, 10.333], [3.31, 7.206, 12.169], [-1.538, 9.28, 12.31], [-1.472, 6.35, 12.294], [0.65, 4.197, 12.491], [-4.195, 5.202, 12.355], [0.521, 7.27, 13.673], [-0.384, 1.099, 13.727], [-3.65, 7.617, 13.809], [-1.638, 4.88, 14.409], [2.724, 4.738, 14.622], [0.526, 9.723, 14.743], [2.794, 7.794, 15.621], [-1.519, 7.677, 15.686], [0.538, 2.558, 15.889], [0.596, 5.585, 15.61], [4.776, 5.516, 15.737], [-3.698, 5.604, 15.71], [-1.476, 1.637, 17.883], [-3.56, 7.037, 17.933], [0.633, 7.062, 17.769], [-5.621, 4.83, 18.102], [-1.476, 4.905, 18.104], [2.681, 4.888, 18.144], [0.582, 2.573, 18.923], [-1.451, 7.959, 18.846], [2.674, 8.036, 18.75], [4.76, 4.644, 20.321], [-3.543, 4.658, 20.296], [0.568, 4.636, 20.34]]}}, {"contact_face": "(11-20)", "contact_strains_percent": [6.4, -4.5], "area_angstrom2": 58.5, "formula": "Al62Cu27La17N63", "electron_barrier_eV": 2.51, "hole_barrier_eV": 3.09, "interface_energy_J_per_m2": 1.31, "rough_electron_barrier_at_the_opposite_face_eV": 2.17, "k_mesh": [4, 4, 1], "largest_force_eV_per_angstrom": 0.084, "relaxation_settled": true, "thickest_mixed_layer_angstrom": 0.0, "contact_atoms": 44, "contact_atoms_over_3.6_angstrom_from_the_semiconductors": 33, "structure_from_the_learned_potential": {"lattice_angstrom": [[6.212, 5.38, 0.0], [-7.765, 2.69, 0.0], [0.727, 0.878, 38.89]], "species": ["La", "La", "Cu", "Cu", "Cu", "Cu", "La", "La", "Cu", "Cu", "Cu", "Cu", "La", "Al", "Al", "Al", "Al", "Al", "N", "N", "N", "N", "N", "N", "Al", "N", "Al", "Al", "Al", "Al", "Al", "Al", "Al", "N", "N", "N", "N", "N", "N", "N", "Al", "Al", "Al", "Al", "Al", "Al", "Al", "N", "N", "N", "N", "N", "N", "N", "Al", "Al", "Al", "Al", "Al", "Al", "Al", "N", "N", "N", "N", "N", "N", "N", "Al", "Al", "Al", "Al", "Al", "Al", "Al", "N", "N", "N", "N", "N", "N", "N", "Al", "Al", "Al", "Al", "Al", "Al", "Al", "N", "N", "N", "N", "N", "N", "N", "Al", "Al", "Al", "Al", "Al", "Al", "Al", "N", "N", "N", "N", "N", "N", "N", "Al", "Al", "Al", "Al", "Al", "Al", "Al", "N", "N", "N", "N", "N", "N", "N", "Al", "Al", "Al", "Al", "Al", "Al", "Al", "N", "N", "N", "N", "N", "N", "N", "La", "La", "La", "La", "Cu", "Cu", "Cu", "Cu", "Cu", "Cu", "Cu", "La", "La", "Cu", "Cu", "Cu", "Cu", "La", "La", "Cu", "Cu", "Cu", "Cu", "La", "La", "Cu", "Cu", "Cu", "Cu", "La", "La"], "cartesian_positions_angstrom": [[1.376, 2.755, -15.102], [4.447, 5.439, -14.955], [-1.743, 3.13, -14.987], [-6.357, 2.369, -14.986], [-3.36, 4.986, -14.97], [1.42, 5.881, -14.947], [-1.003, 5.431, -13.093], [-3.951, 2.732, -12.867], [-7.291, 3.06, -12.841], [-1.052, 2.305, -12.765], [-3.836, 5.967, -12.728], [2.194, 5.129, -12.727], [1.539, 2.687, -11.108], [6.178, 5.355, -10.335], [-3.11, 5.38, -10.324], [-1.568, 2.702, -10.294], [3.125, 5.384, -10.292], [0.081, 5.409, -10.087], [-1.536, 6.258, -9.753], [-1.553, 0.908, -9.693], [-3.126, 3.584, -9.686], [3.207, 3.64, -9.636], [-0.092, 3.641, -9.636], [-6.282, 3.476, -9.607], [-4.687, 2.667, -9.464], [1.622, 6.241, -9.536], [-1.561, 6.292, -7.779], [3.112, 3.578, -7.782], [-1.567, 0.883, -7.776], [0.003, 3.576, -7.766], [-6.317, 3.647, -7.723], [-3.013, 3.635, -7.711], [1.577, 6.184, -7.621], [-4.653, 2.707, -7.326], [-3.089, 5.393, -7.172], [-1.535, 2.666, -7.169], [-0.028, 5.375, -7.17], [6.181, 5.371, -7.163], [1.553, 2.715, -7.158], [3.138, 5.352, -7.129], [-4.659, 2.7, -5.286], [-3.104, 5.388, -5.26], [-1.543, 2.679, -5.257], [-0.018, 5.374, -5.253], [-0.01, -0.007, -5.256], [1.556, 2.703, -5.258], [3.127, 5.369, -5.238], [-6.208, 3.584, -4.715], [3.109, 3.581, -4.676], [-3.11, 3.582, -4.716], [-1.557, 6.276, -4.68], [-1.547, 0.897, -4.674], [-0.001, 3.586, -4.683], [1.551, 6.285, -4.726], [-6.212, 3.586, -2.781], [3.106, 3.586, -2.781], [-3.106, 3.586, -2.781], [-1.553, 6.276, -2.781], [-1.553, 0.897, -2.781], [0.0, 3.586, -2.781], [1.553, 6.276, -2.781], [-4.659, 2.69, -2.193], [-3.106, 5.38, -2.193], [-1.553, 2.69, -2.193], [0.0, 5.38, -2.193], [0.0, 0.0, -2.193], [1.553, 2.69, -2.193], [3.106, 5.38, -2.193], [-4.659, 2.69, -0.294], [-3.106, 5.38, -0.294], [-1.553, 2.69, -0.294], [0.0, 5.38, -0.294], [0.0, 0.0, -0.294], [1.553, 2.69, -0.294], [3.106, 5.38, -0.294], [-6.212, 3.586, 0.294], [3.106, 3.586, 0.294], [-3.106, 3.586, 0.294], [-1.553, 6.276, 0.294], [-1.553, 0.897, 0.294], [0.0, 3.586, 0.294], [1.553, 6.276, 0.294], [-6.212, 3.586, 2.193], [3.106, 3.586, 2.193], [-3.106, 3.586, 2.193], [-1.553, 6.276, 2.193], [-1.553, 0.897, 2.193], [0.0, 3.586, 2.193], [1.553, 6.276, 2.193], [-4.659, 2.69, 2.781], [-3.106, 5.38, 2.781], [-1.553, 2.69, 2.781], [0.0, 5.38, 2.781], [0.0, 0.0, 2.781], [1.553, 2.69, 2.781], [3.106, 5.38, 2.781], [-4.658, 2.69, 4.671], [-3.106, 5.378, 4.675], [-1.555, 2.689, 4.669], [0.004, 5.38, 4.675], [0.002, 0.002, 4.673], [1.552, 2.689, 4.674], [3.11, 5.38, 4.677], [-6.209, 3.585, 5.285], [3.104, 3.584, 5.278], [-3.107, 3.581, 5.284], [-1.552, 6.278, 5.272], [-1.548, 0.9, 5.284], [-0.006, 3.582, 5.277], [1.557, 6.281, 5.281], [-1.545, 6.274, 7.151], [-0.016, 3.578, 7.16], [3.101, 3.581, 7.164], [1.567, 6.287, 7.166], [-1.549, 0.907, 7.171], [-6.212, 3.59, 7.171], [-3.11, 3.579, 7.17], [0.016, 5.375, 7.743], [-3.096, 5.372, 7.753], [3.119, 5.378, 7.76], [1.535, 2.692, 7.774], [-7.763, 2.688, 7.781], [-4.665, 2.701, 7.816], [-1.567, 2.693, 7.823], [0.06, 5.383, 9.6], [-3.066, 5.391, 9.613], [3.142, 5.333, 9.631], [1.509, 2.73, 9.648], [-1.563, 8.016, 9.65], [-4.687, 2.706, 9.707], [-1.588, 2.695, 9.726], [3.112, 3.553, 10.236], [-1.505, 6.236, 10.269], [1.589, 6.267, 10.28], [-0.034, 3.593, 10.362], [-6.243, 3.632, 10.372], [-1.558, 0.893, 10.368], [-3.141, 3.621, 10.444], [-4.477, 4.949, 12.272], [0.089, 1.209, 12.352], [-1.015, 4.885, 12.332], [2.71, 6.566, 12.396], [4.755, 4.488, 13.537], [-2.923, 3.372, 14.341], [-0.456, 6.822, 14.379], [-5.56, 3.53, 14.884], [-0.775, 4.103, 15.237], [-2.58, 5.705, 15.286], [-4.316, 1.497, 15.31], [2.124, 3.786, 15.394], [-1.019, 1.041, 15.613], [2.82, 5.928, 17.444], [-0.161, 3.243, 17.48], [4.437, 4.07, 17.447], [1.446, 1.388, 17.321], [-3.334, 3.646, 17.41], [-0.273, 6.312, 17.448], [-5.688, 3.227, 19.547], [-2.57, 5.897, 19.605], [2.096, 6.781, 19.603], [-0.991, 4.078, 19.602], [2.115, 3.639, 19.568], [-1.005, 0.951, 19.619], [-0.232, 3.199, 21.736], [2.855, 5.913, 21.748], [1.347, 1.37, 21.728], [4.445, 4.087, 21.75], [-0.238, 6.333, 21.736], [-3.328, 3.639, 21.759]]}, "structure_relaxed_in_r2scan": {"lattice_angstrom": [[6.212, 5.38, 0.0], [-7.765, 2.69, 0.0], [0.831, 0.906, 39.158]], "species": ["La", "La", "Cu", "Cu", "Cu", "Cu", "La", "La", "Cu", "Cu", "Cu", "Cu", "La", "Al", "Al", "Al", "Al", "Al", "N", "N", "N", "N", "N", "N", "Al", "N", "Al", "Al", "Al", "Al", "Al", "Al", "Al", "N", "N", "N", "N", "N", "N", "N", "Al", "Al", "Al", "Al", "Al", "Al", "Al", "N", "N", "N", "N", "N", "N", "N", "Al", "Al", "Al", "Al", "Al", "Al", "Al", "N", "N", "N", "N", "N", "N", "N", "Al", "Al", "Al", "Al", "Al", "Al", "Al", "N", "N", "N", "N", "N", "N", "N", "Al", "Al", "Al", "Al", "Al", "Al", "Al", "N", "N", "N", "N", "N", "N", "N", "Al", "Al", "Al", "Al", "Al", "Al", "Al", "N", "N", "N", "N", "N", "N", "N", "Al", "Al", "Al", "Al", "Al", "Al", "Al", "N", "N", "N", "N", "N", "N", "N", "Al", "Al", "Al", "Al", "Al", "Al", "Al", "N", "N", "N", "N", "N", "N", "N", "La", "La", "La", "La", "Cu", "Cu", "Cu", "Cu", "Cu", "Cu", "Cu", "La", "La", "Cu", "Cu", "Cu", "Cu", "La", "La", "Cu", "Cu", "Cu", "Cu", "La", "La", "Cu", "Cu", "Cu", "Cu", "La", "La"], "cartesian_positions_angstrom": [[1.292, 2.713, -15.206], [4.342, 5.397, -15.066], [-1.838, 3.067, -15.113], [-6.427, 2.363, -15.102], [-3.429, 4.957, -15.102], [1.348, 5.841, -15.056], [-1.053, 5.376, -13.262], [-4.04, 2.759, -12.998], [-7.382, 3.012, -12.913], [-1.148, 2.282, -12.838], [-3.874, 5.93, -12.822], [2.134, 5.171, -12.765], [1.515, 2.695, -11.119], [6.194, 5.348, -10.364], [-3.107, 5.384, -10.342], [-1.581, 2.708, -10.326], [3.118, 5.391, -10.327], [0.08, 5.411, -10.192], [-1.538, 6.261, -9.728], [-1.55, 0.908, -9.706], [-3.124, 3.591, -9.656], [3.207, 3.646, -9.655], [-0.106, 3.649, -9.641], [-6.274, 3.483, -9.608], [-4.685, 2.659, -9.541], [1.61, 6.234, -9.524], [-1.555, 6.287, -7.798], [3.112, 3.582, -7.806], [-1.566, 0.885, -7.797], [-0.0, 3.584, -7.79], [-6.306, 3.643, -7.742], [-3.029, 3.628, -7.723], [1.57, 6.192, -7.644], [-4.661, 2.706, -7.275], [-3.092, 5.393, -7.164], [-1.538, 2.67, -7.16], [-0.026, 5.374, -7.147], [6.184, 5.372, -7.159], [1.552, 2.717, -7.155], [3.133, 5.356, -7.126], [-4.659, 2.7, -5.301], [-3.106, 5.389, -5.269], [-1.544, 2.679, -5.266], [-0.018, 5.374, -5.258], [-0.01, -0.005, -5.267], [1.553, 2.701, -5.267], [3.123, 5.371, -5.249], [-6.208, 3.583, -4.7], [3.107, 3.583, -4.668], [-3.108, 3.584, -4.7], [-1.558, 6.278, -4.67], [-1.548, 0.897, -4.664], [-0.002, 3.586, -4.671], [1.551, 6.285, -4.704], [-6.212, 3.586, -2.781], [3.106, 3.586, -2.781], [-3.106, 3.586, -2.781], [-1.553, 6.276, -2.781], [-1.553, 0.897, -2.781], [0.0, 3.586, -2.781], [1.553, 6.276, -2.781], [-4.659, 2.69, -2.193], [-3.106, 5.38, -2.193], [-1.553, 2.69, -2.193], [0.0, 5.38, -2.193], [0.0, 0.0, -2.193], [1.553, 2.69, -2.193], [3.106, 5.38, -2.193], [-4.659, 2.69, -0.294], [-3.106, 5.38, -0.294], [-1.553, 2.69, -0.294], [0.0, 5.38, -0.294], [0.0, 0.0, -0.294], [1.553, 2.69, -0.294], [3.106, 5.38, -0.294], [-6.212, 3.586, 0.294], [3.106, 3.586, 0.294], [-3.106, 3.586, 0.294], [-1.553, 6.276, 0.294], [-1.553, 0.897, 0.294], [0.0, 3.586, 0.294], [1.553, 6.276, 0.294], [-6.212, 3.586, 2.193], [3.106, 3.586, 2.193], [-3.106, 3.586, 2.193], [-1.553, 6.276, 2.193], [-1.553, 0.897, 2.193], [0.0, 3.586, 2.193], [1.553, 6.276, 2.193], [-4.659, 2.69, 2.781], [-3.106, 5.38, 2.781], [-1.553, 2.69, 2.781], [0.0, 5.38, 2.781], [0.0, 0.0, 2.781], [1.553, 2.69, 2.781], [3.106, 5.38, 2.781], [-4.659, 2.69, 4.68], [-3.107, 5.379, 4.684], [-1.555, 2.69, 4.678], [0.004, 5.38, 4.685], [0.001, 0.002, 4.682], [1.551, 2.689, 4.684], [3.109, 5.38, 4.684], [-6.21, 3.585, 5.274], [3.104, 3.586, 5.27], [-3.107, 3.582, 5.27], [-1.551, 6.278, 5.262], [-1.55, 0.901, 5.273], [-0.006, 3.583, 5.267], [1.559, 6.281, 5.271], [-1.546, 6.272, 7.157], [-0.014, 3.579, 7.167], [3.103, 3.582, 7.174], [1.571, 6.287, 7.172], [-1.552, 0.906, 7.175], [-6.213, 3.591, 7.176], [-3.11, 3.578, 7.17], [0.018, 5.378, 7.716], [-3.098, 5.37, 7.73], [3.119, 5.377, 7.751], [1.538, 2.693, 7.749], [-7.768, 2.687, 7.748], [-4.664, 2.701, 7.783], [-1.568, 2.692, 7.792], [0.061, 5.391, 9.592], [-3.066, 5.376, 9.615], [3.144, 5.335, 9.649], [1.511, 2.729, 9.648], [-1.572, 8.011, 9.633], [-4.689, 2.717, 9.696], [-1.589, 2.699, 9.718], [3.118, 3.546, 10.207], [-1.503, 6.234, 10.222], [1.593, 6.277, 10.255], [-0.034, 3.608, 10.296], [-6.258, 3.621, 10.297], [-1.55, 0.896, 10.336], [-3.145, 3.616, 10.387], [-4.436, 5.068, 12.342], [0.172, 1.172, 12.328], [-0.949, 4.879, 12.347], [2.678, 6.659, 12.403], [4.781, 4.537, 13.592], [-2.892, 3.41, 14.394], [-0.423, 6.83, 14.438], [-5.496, 3.545, 14.918], [-0.771, 4.173, 15.321], [-2.564, 5.768, 15.345], [-4.3, 1.519, 15.376], [2.149, 3.83, 15.509], [-0.976, 1.098, 15.617], [2.881, 5.981, 17.513], [-0.151, 3.245, 17.547], [4.465, 4.091, 17.53], [1.458, 1.371, 17.37], [-3.321, 3.667, 17.47], [-0.266, 6.303, 17.572], [-5.666, 3.228, 19.624], [-2.547, 5.914, 19.702], [2.13, 6.778, 19.69], [-0.982, 4.078, 19.692], [2.143, 3.656, 19.692], [-0.947, 0.965, 19.69], [-0.206, 3.202, 21.842], [2.876, 5.899, 21.863], [1.39, 1.371, 21.844], [4.452, 4.06, 21.868], [-0.207, 6.332, 21.837], [-3.295, 3.608, 21.862]]}}], "notes_on_the_results": {"notes": ["the search could add or remove atoms at the chemical potentials given, as if from a reservoir, and the interface energy includes what that gained; had the two crystals been their only source, with pure elements left over, the same cells would give 1.56 J/m², or less if those elements reacted in turn"]}, "run_times": ["structure search with the learned potential PET-MAD, 3 runs (168 to 188 atoms): 476 to 580 s each on 16 vCPUs (Intel Xeon).", "r²SCAN relaxation in our DFT code, 3 runs (168 to 188 atoms): 222 to 397 s each on 16 vCPUs (AMD EPYC).", "r²SCAN single point in our DFT code (168 atoms): 685 s on 16 vCPUs (AMD EPYC).", "r²SCAN single point in our DFT code, 2 runs (169 to 188 atoms): 227 to 280 s each on 16 vCPUs (AMD EPYC)."]}